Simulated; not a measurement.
{"film": "amorphous SiO₂", "guest": "Ni", "method": "Plane-wave PAW DFT in our DFT code, at Γ, in fixed periodic cells with one added atom of the guest. Many starts were proposed by a learned potential, and r²SCAN found every structure here, with a cutoff of 330 eV, coarse grids and a held total spin. Energies are single points at those structures, with a free spin and the program's search for lower electronic states, in r²SCAN, r²SCAN+rVV10 and PBEsol at 570 eV, and in HSE06 and DD-PBE0 at 510 eV. (The cutoffs are smooth, and the program's warnings quote their upper ends, 10% higher.) Another method may prefer another site, spin or path than r²SCAN's. DD-PBE0 is PBE0 with 1/ε∞ of exact exchange, here 0.47. A full shell with a wide gap was tested for a magnetic state only in r²SCAN. There is no spin–orbit coupling, and no thermal or zero-point term. A cell's highest filled and lowest empty Kohn–Sham levels are given where they lie at the guest, shifted for its images, which can put them outside the gap.", "cells": "The film is modelled by 6 periodic cells, with no surface, which were chosen from 12 for a low energy, a wide gap and few dangling bonds. First the learned potential PET-MAD-S 1.6 quenched them from the melt at a median rate of about 80 K/ps, with springs to keep hot anions from pairing. r²SCAN, in an earlier build of our DFT code, then aged each by keeping whichever of over 100 local disturbances lowered it, and r²SCAN+rVV10 relaxed it to zero stress. This record uses 4 of them.", "check_against_measurements": "We found no measured energy of solution or charge level to check these against. Ten ions' bonds in silica, two silicate glasses and As₂Se₃ were a mean of 3.7% from those in X-ray absorption, and mostly too long, which missed our mark of 3%. The measured ions have compensating charges nearby, which these lack, and six are in a glass of another composition.", "known_errors": "Cells scatter by a median 0.14 eV, and in 10 trials another seed's first search moved the stablest energy by a mean of 0.15 eV (each about 6% of a typical one), and at worst by 0.65 eV. In cells four times as large, 9 energies at charge +1 moved by a mean of 0.02 eV (about 1%), 16 at +2 by 0.10 eV (2%), and 10 at higher charges by 0.25 eV (5%), and at worst by 0.53 eV. About a tenth of charged sites have a potential that is centred away from the guest, and can be further off. VASP's r²SCAN, at the same structures, differed from 21 energies of solution by a mean of 0.04 eV (1.5%). A search twice as hard found a site over 0.1 eV lower for 16 of 81 charges, and ended that much higher for 3. Real films have rarer and deeper sites, and other defects, than a few small cells do, and their density may differ.", "film_alone": {"atoms_in_a_cell": {"O": 72, "Si": 36}, "density_g_per_cm3": 2.24, "r²SCAN_permittivity_at_Γ_as_a_median_of_three_cells": {"static": 3.82, "optical": 2.14}, "gap_at_Γ_eV": {"r²SCAN": 6.39, "r²SCAN+rVV10": 6.27, "PBEsol": 5.66, "HSE06": 7.5, "DD-PBE0": 10.58}}, "definitions": "An energy of solution is that of moving one atom from its own crystal (ferromagnetic fcc Ni, relaxed in each semilocal method on a dense mesh), or from the vacuum, to the lowest site found in a cell. Any electrons go to or from the middle of that method's gap. A real contact sets another Fermi level, and each eV higher adds the charge × 1 eV, so a negative energy needn't mean that the metal dissolves. A charge is the whole cell's, and needn't be the guest's oxidation state. Its images are corrected by Kumagai and Oba's scheme. Charges from −1 to +3 were tried. A learned potential relaxed over 100 starts in a cell, in its voids and its bonds, and at each charge r²SCAN relaxed the lowest few and some others. The guest replaces no atom, so a slow reaction with the film could end lower. A charge has values only if r²SCAN leaves no loose electron, hole or spin in the film in at least half of the cells, though the film's own bonds may take up or give a pair of electrons. A level under 0 or over the gap lies in a band. Two of the film's atoms count as bonded up to 0.33 Å over their covalent radii's sum, unless both are Si, Ge, B or P and they share two or more N, O or C neighbours. A bond is listed as broken or made only if their distance also changes by over 0.5 Å, and a metal's contacts with metals, Si or Ge aren't listed.", "stablest_charge_at_mid-gap": {"r²SCAN": "+1", "r²SCAN+rVV10": "+1", "PBEsol": "+1", "HSE06": "+1", "DD-PBE0": "+1"}, "its_mean_energy_of_solution_eV": {"from_its_crystal": {"r²SCAN": 2.43, "r²SCAN+rVV10": 2.37, "PBEsol": 3.0}, "from_the_free_atom": {"r²SCAN": -2.16, "r²SCAN+rVV10": -2.48, "PBEsol": -2.46, "HSE06": -2.11, "DD-PBE0": -2.17}}, "references'_moments_μB": {"the_free_atom": 2.0, "an_atom_of_its_crystal": {"r²SCAN": 0.7, "r²SCAN+rVV10": 0.7, "PBEsol": 0.6}}, "mean_charge_levels_over_the_valence_edge_eV": {"r²SCAN": {"+2/+1": 1.5, "+1/0": 3.9, "0/−1": 4.63}, "r²SCAN+rVV10": {"+2/+1": 1.51, "+1/0": 3.91, "0/−1": 4.61}, "PBEsol": {"+2/+1": 0.77, "+1/0": 3.2, "0/−1": 4.37}, "HSE06": {"+2/+1": 2.26, "+1/0": 5.16, "0/−1": 5.4}, "DD-PBE0": {"+2/+1": 4.55, "+1/−1": 7.44}}, "methods_agree_on": {"the_stablest_charge": true, "the_sign_from_its_crystal": true, "the_sign_from_the_free_atom": true}, "by_charge": {"−1": {"mean_from_its_crystal_eV": {"r²SCAN": 4.58, "r²SCAN+rVV10": 4.62, "PBEsol": 4.91}, "mean_from_the_free_atom_eV": {"r²SCAN": -0.02, "r²SCAN+rVV10": -0.23, "PBEsol": -0.55, "HSE06": 0.95, "DD-PBE0": 2.13}, "r²SCAN_lowest_sites": {"cell 1": {"from_its_crystal_eV": 4.8, "charge_correction_in_that_eV": 0.39, "film's_bonds_changed": {"broken": {"Si–O": 1}}, "neighbours_Å": "O 1.84, Si 2.15", "guest's_Bader_charge_e": 0.12, "cell's_moment_μB": 1.0, "guest's_Hirshfeld_moment_μB": 0.92, "highest_filled_level": {"over_the_film's_valence_edge_eV": 5.04, "share_on_the_guest": 0.9}, "lowest_empty_level": {"over_the_film's_valence_edge_eV": 6.66, "share_on_the_guest": 0.81}, "atoms_within_3.6_Å_of_the_guest_xyz": "O 1.41 1.12 -0.39; Si -0.67 -0.74 1.90; Si 1.17 2.38 0.54; O 0.60 -1.55 2.64; O -0.28 3.08 0.40; O -0.69 1.74 -2.53; O -2.05 -1.68 1.86; O 1.38 2.16 2.13; O -1.10 0.23 3.21; O -1.78 -0.71 -2.82; Si -2.04 0.88 -2.69; O -2.97 1.20 -1.42"}, "cell 2": {"from_its_crystal_eV": 4.57, "charge_correction_in_that_eV": 0.38, "film's_bonds_changed": {"broken": {"Si–O": 1}}, "neighbours_Å": "O 1.83, Si 2.13, O 2.24", "guest's_Bader_charge_e": 0.2, "cell's_moment_μB": 1.0, "guest's_Hirshfeld_moment_μB": 0.91, "highest_filled_level": {"over_the_film's_valence_edge_eV": 5.11, "share_on_the_guest": 0.84}, "lowest_empty_level": {"over_the_film's_valence_edge_eV": 6.95, "share_on_the_guest": 0.67}, "atoms_within_3.6_Å_of_the_guest_xyz": "O -0.60 -1.47 -0.90; Si -1.56 1.45 -0.03; O 1.99 -0.33 -0.98; Si 2.08 1.27 -1.33; O 2.08 2.16 0.01; O -3.01 0.81 -0.58; O 1.01 1.80 -2.41; O -1.24 2.70 -1.15; O -2.14 2.16 1.39; Si -1.06 -2.54 -1.92; O 1.19 -0.52 3.15; O -1.09 -2.72 2.02"}, "cell 3": {"from_its_crystal_eV": 4.66, "charge_correction_in_that_eV": 0.39, "film's_bonds_changed": {"broken": {"Si–O": 1}}, "neighbours_Å": "O 1.82, Si 2.12", "guest's_Bader_charge_e": 0.12, "cell's_moment_μB": 1.0, "guest's_Hirshfeld_moment_μB": 0.92, "highest_filled_level": {"over_the_film's_valence_edge_eV": 5.15, "share_on_the_guest": 0.91}, "lowest_empty_level": {"over_the_film's_valence_edge_eV": 6.78, "share_on_the_guest": 0.79}, "atoms_within_3.6_Å_of_the_guest_xyz": "O 0.17 0.76 -1.65; Si -1.86 -0.71 0.74; Si -1.09 1.63 -2.03; O -2.76 -1.29 -0.56; O -2.96 0.38 1.43; O -1.52 2.79 -0.94; O -1.98 -2.02 1.79; O -2.44 0.84 -2.48"}, "cell 4": {"from_its_crystal_eV": 4.27, "charge_correction_in_that_eV": 0.39, "film's_bonds_changed": {"broken": {"Si–O": 1}}, "neighbours_Å": "O 1.90, Si 2.15, O 2.20", "guest's_Bader_charge_e": 0.19, "cell's_moment_μB": 1.0, "guest's_Hirshfeld_moment_μB": 0.9, "highest_filled_level": {"over_the_film's_valence_edge_eV": 5.16, "share_on_the_guest": 0.9}, "lowest_empty_level": {"over_the_film's_valence_edge_eV": 6.91, "share_on_the_guest": 0.72}, "atoms_within_3.6_Å_of_the_guest_xyz": "O -1.06 -1.48 -0.55; Si 0.01 1.59 -1.45; O 0.84 -0.97 1.78; Si -0.47 -2.09 -1.87; Si 2.36 -0.38 2.02; Si -0.23 -1.25 2.98; O -1.03 1.34 -2.78; O -0.40 3.10 -0.92; O 1.12 -2.53 -1.80; O 1.46 1.99 -2.19; O 2.11 1.19 2.27; O -1.67 -1.68 2.45; O -3.20 0.14 1.27; O -0.41 -1.18 -3.24; O 3.30 -0.81 0.79; O -3.15 0.80 -1.41"}}}, "0": {"mean_from_its_crystal_eV": {"r²SCAN": 3.14, "r²SCAN+rVV10": 3.15, "PBEsol": 3.37}, "mean_from_the_free_atom_eV": {"r²SCAN": -1.45, "r²SCAN+rVV10": -1.7, "PBEsol": -2.09, "HSE06": -0.7, "DD-PBE0": 0.13}, "r²SCAN_lowest_sites": {"cell 1": {"from_its_crystal_eV": 3.19, "film's_bonds_changed": "none", "neighbours_Å": "O 1.82, O 1.95, Si 2.19", "guest's_Bader_charge_e": 0.14, "cell's_moment_μB": 0, "highest_filled_level": {"over_the_film's_valence_edge_eV": 3.49, "share_on_the_guest": 0.92}, "lowest_empty_level": {"over_the_film's_valence_edge_eV": 5.95, "share_on_the_guest": 0.42}, "atoms_within_3.6_Å_of_the_guest_xyz": "O -0.87 0.09 1.60; O 0.69 0.19 -1.81; Si 0.26 1.59 1.48; Si 0.04 1.64 -2.33; O -1.50 1.63 -1.89; O 1.58 2.45 0.93; O -0.90 2.72 1.35; Si -1.18 -0.90 2.86; Si 1.85 -0.75 -2.53; O -2.32 -0.93 -2.07; O 2.45 -1.70 -1.39; O 0.97 2.77 -1.66; Si -2.78 0.62 -1.92; O 0.66 1.45 3.05; O 3.55 -0.18 0.53"}, "cell 2": {"from_its_crystal_eV": 3.07, "film's_bonds_changed": {"broken": {"Si–O": 1}}, "neighbours_Å": "O 1.79, O 1.97, Si 2.12", "guest's_Bader_charge_e": 0.12, "cell's_moment_μB": 0, "highest_filled_level": {"over_the_film's_valence_edge_eV": 3.13, "share_on_the_guest": 0.9}, "lowest_empty_level": {"over_the_film's_valence_edge_eV": 5.47, "share_on_the_guest": 0.49}, "atoms_within_3.6_Å_of_the_guest_xyz": "O 0.82 -1.35 -0.83; O -0.84 1.50 0.96; Si -0.61 -1.39 1.49; O 0.44 2.47 -1.06; Si -0.95 2.64 -0.23; Si 0.21 -1.71 -2.26; O 0.80 -1.76 2.20; O -1.43 -0.44 2.56; Si -1.23 1.15 2.55; O -1.41 -1.87 -2.18; O 2.85 1.55 -0.59; O -1.58 -2.66 1.25; O 0.50 -0.47 -3.31; O -2.18 2.38 -1.22; Si 1.97 2.88 -0.67"}, "cell 3": {"from_its_crystal_eV": 3.12, "film's_bonds_changed": {"broken": {"Si–O": 1}}, "neighbours_Å": "O 1.76, O 2.05, Si 2.15, O 2.19", "guest's_Bader_charge_e": 0.25, "cell's_moment_μB": 0, "highest_filled_level": {"over_the_film's_valence_edge_eV": 3.23, "share_on_the_guest": 0.89}, "lowest_empty_level": {"over_the_film's_valence_edge_eV": 5.29, "share_on_the_guest": 0.54}, "atoms_within_3.6_Å_of_the_guest_xyz": "O -0.12 -1.31 1.18; O 0.24 0.92 -1.81; Si 1.77 0.46 1.14; O -1.80 -0.46 -1.17; Si -0.97 0.00 -2.50; O 2.92 -0.26 0.20; Si -0.71 -1.72 2.58; O 2.16 2.04 1.37; O 1.89 -0.03 2.69; Si 0.52 2.57 -2.04; O 1.04 3.17 -0.67; O -0.50 -1.31 -3.28"}, "cell 4": {"from_its_crystal_eV": 3.18, "film's_bonds_changed": {"broken": {"Si–O": 1}}, "neighbours_Å": "O 1.81, O 2.19, Si 2.25, O 2.45", "guest's_Bader_charge_e": 0.74, "cell's_moment_μB": 2.0, "guest's_Hirshfeld_moment_μB": 1.63, "highest_filled_level": {"over_the_film's_valence_edge_eV": 2.3, "share_on_the_guest": 0.38}, "lowest_empty_level": {"over_the_film's_valence_edge_eV": 3.64, "share_on_the_guest": 0.85}, "atoms_within_3.6_Å_of_the_guest_xyz": "O 0.55 1.67 -0.41; O 1.37 -0.13 1.71; Si 0.24 -1.18 -1.91; O -1.07 -0.65 2.10; Si 0.29 -0.33 2.91; Si 0.53 2.65 -1.65; O 1.79 -1.70 -2.02; O -2.48 1.47 -1.38; O -2.82 1.08 1.25; O 0.20 -0.26 -3.28; Si -2.68 -0.36 1.99; O -0.86 -2.34 -2.32; Si 2.89 0.52 1.85"}}}, "+1": {"mean_from_its_crystal_eV": {"r²SCAN": 2.43, "r²SCAN+rVV10": 2.37, "PBEsol": 3.0}, "mean_from_the_free_atom_eV": {"r²SCAN": -2.16, "r²SCAN+rVV10": -2.48, "PBEsol": -2.46, "HSE06": -2.11, "DD-PBE0": -2.17}, "r²SCAN_lowest_sites": {"cell 1": {"from_its_crystal_eV": 2.59, "charge_correction_in_that_eV": 0.43, "film's_bonds_changed": "none", "neighbours_Å": "O 2.01, O 2.12, O 2.13, O 2.18", "guest's_Bader_charge_e": 0.75, "cell's_moment_μB": 1.0, "guest's_Hirshfeld_moment_μB": 0.94, "highest_filled_level": {"over_the_film's_valence_edge_eV": 2.43, "share_on_the_guest": 0.92}, "lowest_empty_level": {"over_the_film's_valence_edge_eV": 4.48, "share_on_the_guest": 0.85}, "atoms_within_3.6_Å_of_the_guest_xyz": "O 0.60 0.02 -1.92; O -1.98 0.53 0.51; O -0.21 0.17 2.11; O 1.94 -0.40 0.91; Si 1.20 -0.60 2.36; Si -1.52 1.12 1.98; Si 1.92 1.06 -1.99; O 1.15 -2.79 -0.22; O 1.22 2.41 -1.49; Si 0.05 -0.95 -3.16; Si -3.30 -0.01 -0.32; O 3.14 0.58 -1.06; O -1.13 2.65 1.79; O 0.95 -2.18 2.44; O -2.94 -1.46 -0.90; Si 3.42 -0.41 0.19"}, "cell 2": {"from_its_crystal_eV": 2.49, "charge_correction_in_that_eV": 0.4, "film's_bonds_changed": "none", "neighbours_Å": "O 2.06, O 2.10, O 2.12, O 2.14", "guest's_Bader_charge_e": 0.77, "cell's_moment_μB": 1.0, "guest's_Hirshfeld_moment_μB": 0.94, "highest_filled_level": {"over_the_film's_valence_edge_eV": 2.68, "share_on_the_guest": 0.92}, "lowest_empty_level": {"over_the_film's_valence_edge_eV": 4.84, "share_on_the_guest": 0.87}, "atoms_within_3.6_Å_of_the_guest_xyz": "O -1.97 -0.25 -0.55; O 1.14 0.56 -1.68; O -1.13 -0.48 1.73; O 1.86 0.80 0.69; Si 1.83 1.71 -0.69; O 0.83 -2.13 1.60; Si -2.61 -0.33 1.00; Si -0.20 -1.44 2.65; O 0.88 2.98 -0.59; Si -2.29 -0.49 -2.16; Si 1.48 -0.30 -3.05; Si 3.24 0.19 1.41; O -1.76 0.81 -2.97"}, "cell 3": {"from_its_crystal_eV": 2.33, "charge_correction_in_that_eV": 0.42, "film's_bonds_changed": "none", "neighbours_Å": "O 2.00, O 2.02, O 2.08", "guest's_Bader_charge_e": 0.77, "cell's_moment_μB": 1.0, "guest's_Hirshfeld_moment_μB": 0.95, "highest_filled_level": {"over_the_film's_valence_edge_eV": 2.66, "share_on_the_guest": 0.94}, "lowest_empty_level": {"over_the_film's_valence_edge_eV": 4.25, "share_on_the_guest": 0.84}, "atoms_within_3.6_Å_of_the_guest_xyz": "O 1.21 1.54 0.43; O -1.28 -1.50 0.43; O -0.14 0.26 -2.06; Si -1.64 -1.38 2.08; O 2.44 -0.23 1.81; Si 0.98 2.88 -0.53; O -0.44 -0.78 2.98; Si 1.19 0.97 -2.76; Si 2.55 1.30 1.38; Si -2.44 -2.01 -0.70; O -2.24 -1.20 -2.04; O -0.60 3.22 -0.47; Si -1.45 -0.22 -3.01; O 1.52 2.32 -1.95; O -2.85 -0.35 2.04"}, "cell 4": {"from_its_crystal_eV": 2.32, "charge_correction_in_that_eV": 0.41, "film's_bonds_changed": "none", "neighbours_Å": "O 2.04, O 2.04, O 2.06, O 2.08", "guest's_Bader_charge_e": 0.76, "cell's_moment_μB": 1.0, "guest's_Hirshfeld_moment_μB": 0.94, "highest_filled_level": {"over_the_film's_valence_edge_eV": 2.88, "share_on_the_guest": 0.92}, "lowest_empty_level": {"over_the_film's_valence_edge_eV": 4.99, "share_on_the_guest": 0.85}, "atoms_within_3.6_Å_of_the_guest_xyz": "O -0.37 -1.15 -1.64; O 1.08 -1.10 1.34; O 0.23 1.84 0.91; O -1.74 1.09 -0.37; Si -1.33 2.28 0.68; O -0.62 -2.90 0.35; Si -1.03 -2.61 -1.18; Si 0.41 -2.62 1.54; Si -0.66 -0.23 -2.99; O 0.49 0.92 -2.93; Si 1.70 2.26 1.50; Si 1.62 -0.42 2.76; O 2.26 0.99 2.36; Si -2.84 1.16 -1.59; O -2.13 0.42 -2.84"}}}, "+2": {"mean_from_its_crystal_eV": {"r²SCAN": 4.13, "r²SCAN+rVV10": 3.99, "PBEsol": 5.06}, "mean_from_the_free_atom_eV": {"r²SCAN": -0.46, "r²SCAN+rVV10": -0.85, "PBEsol": -0.4, "HSE06": -0.62, "DD-PBE0": -1.43}, "r²SCAN_lowest_sites": {"cell 1": {"from_its_crystal_eV": 4.36, "charge_correction_in_that_eV": 1.72, "film's_bonds_changed": "none", "neighbours_Å": "O 2.00, O 2.01, O 2.07, O 2.07, O 2.07", "guest's_Bader_charge_e": 1.34, "cell's_moment_μB": 2.0, "guest's_Hirshfeld_moment_μB": 1.69, "lowest_empty_level": {"over_the_film's_valence_edge_eV": 0.46, "share_on_the_guest": 0.86}, "atoms_within_3.6_Å_of_the_guest_xyz": "O 0.27 -1.78 -0.86; O 0.83 -0.31 1.81; O 0.03 0.39 -2.03; O -0.16 1.77 1.07; O -1.98 -0.56 -0.27; Si 0.06 -1.23 -2.43; Si 0.23 1.08 2.55; Si -1.38 2.61 0.30; O -1.70 -1.28 2.21; O -0.74 2.73 -1.19; Si -2.43 -1.74 0.84; Si -0.92 1.71 -2.43; Si 1.65 -1.78 1.99; Si -0.12 -3.14 0.06; Si -3.01 0.60 -0.92; O -2.75 1.75 0.18; O 0.61 -2.91 1.47; O -2.43 1.08 -2.35; O -1.72 -3.09 0.29"}, "cell 2": {"from_its_crystal_eV": 4.0, "charge_correction_in_that_eV": 1.66, "film's_bonds_changed": "none", "neighbours_Å": "O 2.01, O 2.01, O 2.02, O 2.14, O 2.20", "guest's_Bader_charge_e": 1.38, "cell's_moment_μB": 2.0, "guest's_Hirshfeld_moment_μB": 1.72, "lowest_empty_level": {"over_the_film's_valence_edge_eV": 0.51, "share_on_the_guest": 0.86}, "atoms_within_3.6_Å_of_the_guest_xyz": "O -0.32 -0.95 -1.74; O 1.80 -0.76 0.48; O -1.50 1.30 -0.40; O -0.25 -1.53 1.48; O -0.41 1.27 1.75; O 1.33 0.98 -1.98; Si 1.31 -1.33 1.96; Si -1.86 1.80 1.15; Si 0.17 0.24 -2.84; O 1.40 -0.15 3.02; O -2.77 -1.57 1.06; Si -2.04 1.91 -1.87; Si -1.68 -1.97 2.20; O -1.20 1.09 -2.99; Si 0.56 1.23 3.12; Si 3.08 -1.38 -0.41; Si -0.98 -2.42 -2.20"}, "cell 3": {"from_its_crystal_eV": 4.15, "charge_correction_in_that_eV": 1.64, "film's_bonds_changed": "none", "neighbours_Å": "O 1.98, O 2.04, O 2.08, O 2.08, O 2.14", "guest's_Bader_charge_e": 1.35, "cell's_moment_μB": 2.0, "guest's_Hirshfeld_moment_μB": 1.72, "lowest_empty_level": {"over_the_film's_valence_edge_eV": 0.52, "share_on_the_guest": 0.86}, "atoms_within_3.6_Å_of_the_guest_xyz": "O -0.75 1.08 1.48; O 1.96 0.37 0.43; O -0.37 1.21 -1.65; O -1.22 -1.60 -0.54; O 1.15 -1.41 -1.11; Si -0.22 -2.00 -1.81; Si 2.52 -1.04 -0.25; O -2.93 -0.11 0.55; Si 2.35 2.00 0.34; Si -2.44 0.86 1.75; Si 0.14 2.82 -1.47; O 1.65 2.56 -0.99; O 0.65 -1.98 2.46; Si 0.24 2.12 2.43; O -0.61 -1.03 -3.02; Si -2.86 -1.53 -0.26; Si -0.46 0.56 -3.20; O 1.56 2.57 1.61; O -0.73 3.43 -0.25"}, "cell 4": {"from_its_crystal_eV": 4.01, "charge_correction_in_that_eV": 1.64, "film's_bonds_changed": "none", "neighbours_Å": "O 1.96, O 2.00, O 2.05, O 2.06, O 2.45", "guest's_Bader_charge_e": 1.38, "cell's_moment_μB": 2.0, "guest's_Hirshfeld_moment_μB": 1.73, "lowest_empty_level": {"over_the_film's_valence_edge_eV": 0.13, "share_on_the_guest": 0.88}, "atoms_within_3.6_Å_of_the_guest_xyz": "O -0.56 -1.34 -1.33; O 0.10 1.68 1.08; O 0.70 -1.13 1.56; O -1.87 0.87 -0.06; O 0.33 0.75 -2.31; Si -1.50 2.13 0.97; Si -0.82 -0.39 -2.69; Si 1.53 2.16 1.79; Si -1.29 -2.79 -0.89; O -0.91 -3.02 0.65; Si 0.14 -2.72 1.82; Si 1.35 -0.52 3.03; Si -3.01 0.99 -1.30; O -2.29 0.25 -2.54; O 2.04 0.87 2.63; O 2.60 2.39 0.63"}}}}, "charges_with_no_value": {"+3": "In r²SCAN a hole lies in the film, or in a new bond between its anions, in most or all of the cells."}, "doubts": ["Some of these results are doubtful; see the notes after them."], "notes_on_the_results": {"doubts": ["At charge 0 in cell 1, the state in DD-PBE0 has opposite spins on different atoms, but the structure was found without spin.", "At charge 0, the cells' sites rank quite differently in PBEsol and DD-PBE0 than in r²SCAN, so the mean there is probably too high, and its levels unsure."]}, "run_times": ["the guest's starting places, by geometry alone, 4 runs: 11 to 14 s each on 4 vCPUs (AMD EPYC).", "relaxations with a learned potential, and not DFT, 40 runs (109 atoms): 5 to 34 s each on one shared H100.", "relaxations at each charge, in r²SCAN at the searches' cutoff, in our DFT code, 2 runs (109 atoms): 182 to 192 s each on one H100.", "single points in r²SCAN, then r²SCAN+rVV10, then PBEsol, with the search for lower states, in our DFT code, 20 runs (108 to 109 atoms): 39 to 229 s each on 8 vCPUs (AMD EPYC).", "single points in HSE06, then DD-PBE0, with the search for lower states, in our DFT code, 20 runs (108 to 109 atoms): 13 to 57 s each on one H200.", "relaxations of the film with the guest taken out, in r²SCAN at the searches' cutoff, in our DFT code, 4 runs (108 atoms): 180 to 300 s each on 4 vCPUs (AMD EPYC).", "relaxations at each charge, in r²SCAN at the searches' cutoff, in our DFT code, 2 runs (109 atoms): 181 to 191 s each on one H200.", "relaxations at each charge, in r²SCAN at the searches' cutoff, in our DFT code (109 atoms): 589 s on 4 vCPUs (AMD EPYC).", "the free atom in r²SCAN, in our DFT code (1 atoms): 366 s on 8 vCPUs (AMD EPYC).", "the free atom in r²SCAN+rVV10, in our DFT code (1 atoms): 402 s on 8 vCPUs (AMD EPYC).", "the free atom in PBEsol, in our DFT code (1 atoms): 344 s on 8 vCPUs (AMD EPYC).", "the free atom in HSE06, in our DFT code (1 atoms): 171 s on 8 vCPUs (AMD EPYC).", "the free atom in DD-PBE0, in our DFT code (1 atoms): 137 s on 8 vCPUs (AMD EPYC).", "the guest's own crystal, relaxed in r²SCAN, in our DFT code (1 atoms): 9 s on 8 vCPUs (AMD EPYC).", "the guest's own crystal, relaxed in r²SCAN+rVV10, in our DFT code (1 atoms): 8 s on 8 vCPUs (AMD EPYC).", "the guest's own crystal, relaxed in PBEsol, in our DFT code (1 atoms): 8 s on 8 vCPUs (AMD EPYC)."]}